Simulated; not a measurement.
{"material": "P-62m Pd₂Si(10-10) on Fm-3m AcH₂(111)", "family": "joints between two conductors", "design": {"substrate": "AcH2", "film": "Pd2Si", "fit": 1}, "method": "One abrupt interface between two stoichiometric slabs in vacuum, at 0 K, with the film strained to the substrate. Indices are on the axes of each space group's standard setting. Each crystal was relaxed beforehand in r²SCAN+rVV10 in VASP. The learned potential PET-MAD ranked its faces and endings, and with D3 chose the arrangement, and but for magnetic metals and some other magnets set the film's thinning and inner displacements and each slab's far face, which DFT holds as they are. r²SCAN+rVV10 in our DFT code (PAW, 480 eV, dipole correction) relaxed up to 6 Å on each side of the interface, and the same atoms of each slab alone, for up to three pairs of endings. The values are those of the pair with the highest work of separation less the cost of its two cuts, which is the potential's less what the bare slabs gain in DFT.", "check_against_measurements": {"summary": "The works were compared with published values for 30 pairs. The 6 pairs of solid elements, whose values rest on estimated surface energies, were 0.27 J/m² off (root mean square), but the 24 of a metal on a carbide, nitride or boride, mostly measured as liquid drops and then raised by 28% (the median by which the solid metals' calculated surface energies exceed their liquids' measured surface tensions), were 1.3 J/m² too high on average, and their differences hardly beat predicting none (1.15 against 1.26 J/m²). The work functions of 41 faces, nearly all of elements, were 0.31 eV off, and 0.11 eV too low on average. Works between other compounds, and the distance, are unchecked. About a fifth of the library was added after this comparison: most of its magnets, ordered alloys and semimetals, every crystal of over 24 atoms, and those with Pr, Nd or a noble gas.", "properties": {"work of separation": {"bar": "missed, with an error in a change of 1.18 J/m², against a bar of 0.45 and 1.44 for predicting no change", "least_change_taken_as_resolved": "1.45 J/m²"}, "contact potential": {"bar": "missed, with an error in a change of 0.41 eV, against a bar of 0.30 and 0.82 for predicting no change", "least_change_taken_as_resolved": "0.45 eV"}}}, "warnings": ["Nothing tests how far the two crystals would react in time, or whether this interface could be grown. Other faces, endings or oxygen contents can give very different values."], "caution": "Some of these results are doubtful; see the notes after them.", "substrate": {"formula": "AcH2", "space_group": "Fm-3m", "lattice_lengths_A": [5.901, 5.901, 5.901], "face": "(111)", "cells_in_the_ending": 1, "outer_planes_before_relaxing": "H, Ac at 0.9 Å, H at 1.7 Å", "on_the_relaxed_bare_face": "each element's outermost atom lies at a depth of 0.0 Å for H and 0.9 Å for Ac", "bare_work_function_eV": 2.33}, "film": {"formula": "Pd2Si", "space_group": "P-62m", "lattice_lengths_A": [6.466, 6.466, 3.492], "face": "(10-10)", "cells_in_the_ending": 1, "outer_planes_before_relaxing": "Pd, Si at 0.3 Å, Pd at 0.7 Å, Pd₂Si at 2.2 Å", "on_the_relaxed_bare_face": "each element's outermost atom lies at a depth of 0.0 Å for Pd and 0.2 Å for Si", "note": "The lattice lengths are the unstrained crystal's, and the bare levels the strained film's.", "bare_work_function_eV": 4.76}, "fit": "2 cells of Pd₂Si(10-10) on 3 of AcH₂(111), with [1-213] along [1-21], in 45.2 Å² and 90 atoms; the film is strained by +3.5% and −3.2% in the plane and +0.1% along its normal", "values": {"work_of_separation_J_per_m2": 2.12, "shortest_distance_across_A": 1.76, "contact_potential_eV": 2.43}, "standard_errors": {}, "definitions": {"work_of_separation_J_per_m2": "The energy to part the interface into two relaxed slabs, with the film still strained.", "shortest_distance_across_A": "The shortest distance between an atom of the substrate and one of the film.", "contact_potential_eV": "The film's work function less the substrate's, on the bare faces that join."}, "search": ["the learned potential PET-MAD, with D3's dispersion, relaxed 30 placings of 3 pairs of endings, and has a work of separation of 2.36 J/m² for this one", "AcH₂ ends, before relaxing and in one cell of its face, in H, Ac at 0.9 Å, H at 1.7 Å", "Pd₂Si ends, before relaxing and in one cell of its face, in Pd, Si at 0.3 Å, Pd at 0.7 Å, Pd₂Si at 2.2 Å"], "other_endings": ["in the same DFT with Pd₂Si ending in Pd₂Si, Pd at 1.5 Å, Si at 1.9 Å, Pd at 2.2 Å, which ranks 0.18 J/m² behind: contact potential +2.35 eV and work of separation 2.06 J/m², with a bare work function of 4.68 eV for Pd₂Si and Pd–H nearest across (its joined cell's furthest atom, of H, moved 1.74 Å; less sure, for a rearranged joined cell)"], "bonding": "shortest distance across 1.76 Å (Pd–H, the film's atom first); contacts within 1.17 times their covalent radii and 0.7 Å of both atoms' shortest: Pd–H 2.2 per nm² at 1.76 Å, Pd–Ac 8.8 per nm² at 2.95–3.73 Å, Si–Ac 6.6 per nm² at 3.08–3.44 Å", "structure": {"cell_A": [[0.0, 7.228, 0.0], [-6.259, -3.614, 0.0], [0.0, 0.0, 43.2]], "symbols": "H Ac H H Ac H H Ac H H Ac H H Ac H H Ac H H Ac H H Ac H H Ac H H Ac H H Ac H H Ac H Pd Si Pd Pd Pd Si Pd Si Pd Pd Si Pd Pd Pd Si Pd Si Pd Pd Si Pd Pd Pd Si Pd Si Pd Pd Si Pd Pd Pd Si Pd Si Pd Pd Si Pd Pd Pd Si Pd Si Pd Pd Si Pd Pd Pd Si Pd Si Pd", "substrate_atoms": 36, "positions_from_the_learned_potential_A": [[-4.18, 2.42, 7.25], [-4.18, 0.0, 8.0], [-2.1, 1.21, 8.82], [-4.17, 0.01, 10.49], [-2.08, 1.21, 11.37], [-4.17, 2.41, 12.17], [-2.09, 1.2, 13.88], [-4.16, 2.4, 14.67], [-4.2, -0.01, 15.53], [-4.13, 2.43, 17.23], [-4.16, -0.02, 18.17], [-2.1, 1.27, 18.85], [-0.01, 2.42, 7.25], [-0.01, 0.0, 8.0], [-4.19, -2.41, 8.82], [-6.25, -3.61, 10.49], [-4.17, -2.41, 11.37], [-6.26, -1.2, 12.17], [-4.17, 4.82, 13.88], [-0.01, 2.38, 14.66], [-6.24, 3.6, 15.6], [-0.01, 2.37, 17.21], [-6.21, 3.63, 18.36], [-4.14, 4.81, 18.42], [-2.09, -1.2, 7.25], [-2.09, 3.62, 8.0], [-0.02, 4.82, 8.82], [-2.08, 3.62, 10.49], [-6.26, 1.21, 11.37], [-2.09, 6.02, 12.17], [0.0, 4.82, 13.88], [-2.08, -1.18, 14.67], [-2.08, 3.63, 15.52], [-2.04, -1.12, 17.22], [-2.05, 3.69, 18.11], [-6.23, 1.25, 18.21], [-2.35, 1.36, 35.95], [-4.68, 1.8, 35.73], [-5.86, -3.38, 35.48], [-3.45, 3.28, 34.05], [-3.92, 0.47, 33.85], [-4.67, -1.84, 34.02], [-5.8, 3.74, 32.51], [-4.65, 1.76, 32.05], [-2.13, 0.99, 31.71], [-3.71, 3.74, 30.58], [-3.07, -0.99, 30.25], [-4.23, 1.02, 29.84], [-1.84, 0.48, 28.37], [-5.46, 3.15, 28.37], [-3.07, 2.64, 28.37], [-4.23, 1.03, 26.9], [-6.2, -2.8, 26.49], [-3.71, 3.74, 26.17], [-2.13, 0.94, 25.07], [-4.58, 1.77, 24.67], [-5.76, 3.76, 24.26], [-3.46, 3.28, 22.66], [-3.87, 0.5, 22.8], [-4.65, -1.82, 22.71], [-5.9, 3.78, 21.33], [-4.67, 1.77, 20.91], [-2.2, 1.38, 20.62], [-5.48, -0.44, 35.95], [-1.55, 3.61, 35.73], [-2.73, -1.57, 35.48], [-0.32, 5.09, 34.05], [-0.79, 2.28, 33.85], [-1.54, -0.03, 34.02], [-2.67, 5.55, 32.51], [-1.52, 3.57, 32.05], [-5.26, -0.82, 31.71], [-0.58, 5.54, 30.58], [-6.2, -2.8, 30.25], [-1.1, 2.83, 29.84], [-4.97, -1.32, 28.37], [-2.33, 4.96, 28.37], [-6.2, 0.83, 28.37], [-1.1, 2.83, 26.9], [-3.07, -0.99, 26.49], [-0.58, 5.55, 26.17], [-5.26, -0.76, 25.0], [-1.53, 3.57, 24.71], [-2.71, 5.53, 24.21], [-0.29, 5.05, 22.86], [-0.83, 2.22, 22.95], [-1.54, -0.07, 22.78], [-2.68, -1.48, 21.12], [-1.52, 3.7, 21.19], [-5.53, -0.57, 20.78]], "relaxed_positions_A": [[-4.18, 2.42, 7.25], [-4.18, 0.0, 8.0], [-2.1, 1.21, 8.82], [-4.17, 0.01, 10.49], [-2.08, 1.21, 11.37], [-4.17, 2.41, 12.17], [-2.09, 1.2, 13.88], [-4.18, 2.39, 14.71], [-4.18, -0.04, 15.5], [-4.1, 2.37, 17.24], [-4.15, -0.04, 18.07], [-2.1, 1.21, 18.8], [-0.01, 2.42, 7.25], [-0.01, 0.0, 8.0], [-4.19, -2.41, 8.82], [-6.25, -3.61, 10.49], [-4.17, -2.41, 11.37], [-6.26, -1.2, 12.17], [-4.17, 4.82, 13.88], [-0.03, 2.39, 14.71], [-6.23, 3.62, 15.62], [-0.08, 2.28, 17.26], [-6.25, 3.55, 18.27], [-4.21, 4.76, 17.64], [-2.09, -1.2, 7.25], [-2.09, 3.62, 8.0], [-0.02, 4.82, 8.82], [-2.08, 3.62, 10.49], [-6.26, 1.21, 11.37], [-2.09, 6.02, 12.17], [0.0, 4.82, 13.88], [-2.06, -1.18, 14.7], [-2.12, 3.63, 15.51], [-2.06, -1.16, 17.25], [-2.1, 3.62, 18.07], [-6.25, 1.18, 17.11], [-2.31, 1.44, 35.87], [-4.64, 1.88, 35.66], [-5.82, -3.3, 35.4], [-3.41, 3.36, 33.97], [-3.88, 0.55, 33.77], [-4.63, -1.76, 33.94], [-5.76, 3.82, 32.43], [-4.61, 1.84, 31.97], [-2.09, 1.07, 31.64], [-3.67, 3.81, 30.5], [-3.03, -0.91, 30.18], [-4.19, 1.1, 29.77], [-1.8, 0.56, 28.3], [-5.42, 3.23, 28.3], [-3.03, 2.71, 28.3], [-4.19, 1.1, 26.83], [-6.16, -2.72, 26.42], [-3.67, 3.82, 26.1], [-2.08, 1.01, 24.96], [-4.55, 1.83, 24.6], [-5.71, 3.83, 24.17], [-3.39, 3.35, 22.55], [-3.84, 0.58, 22.72], [-4.61, -1.74, 22.63], [-5.81, 3.88, 21.25], [-4.63, 1.84, 20.78], [-2.17, 1.44, 20.55], [-5.44, -0.36, 35.87], [-1.51, 3.69, 35.66], [-2.69, -1.49, 35.4], [-0.28, 5.17, 33.97], [-0.75, 2.36, 33.77], [-1.5, 0.05, 33.94], [-2.63, 5.63, 32.43], [-1.48, 3.65, 31.97], [-5.21, -0.74, 31.64], [-0.54, 5.62, 30.5], [-6.16, -2.72, 30.18], [-1.06, 2.91, 29.77], [-4.93, -1.25, 28.3], [-2.29, 5.04, 28.3], [-6.16, 0.91, 28.3], [-1.06, 2.91, 26.83], [-3.03, -0.91, 26.42], [-0.54, 5.63, 26.1], [-5.21, -0.7, 24.92], [-1.5, 3.64, 24.63], [-2.66, 5.61, 24.13], [-0.25, 5.14, 22.8], [-0.78, 2.32, 22.84], [-1.49, 0.01, 22.65], [-2.67, -1.45, 21.06], [-1.43, 3.81, 21.07], [-5.48, -0.49, 20.67]], "largest_force_eV_per_A": 0.042}, "notes_on_the_results": {"warnings": ["The joined cell has rearranged, moving an atom of H in AcH₂ by 1.9 Å, and another search could end elsewhere."]}, "run_times": ["structure search with the learned potential PET-MAD and D3 (90 atoms): 162 s on 16 vCPUs (Intel Xeon).", "r²SCAN+rVV10 relaxation of a slab in our DFT code, 3 runs (36 to 90 atoms): 125 to 3,078 s each on 16 vCPUs (AMD EPYC, Intel Xeon).", "r²SCAN+rVV10 single point of a slab in our DFT code, 3 runs (36 to 90 atoms): 40 to 1,146 s each on 16 vCPUs (AMD EPYC, Intel Xeon).", "r²SCAN+rVV10 relaxation of a slab in our DFT code, 2 runs (54 atoms): 75 to 86 s each on 16 vCPUs (AMD EPYC).", "r²SCAN+rVV10 single point of a slab in our DFT code, 2 runs (54 atoms): 67 to 74 s each on 16 vCPUs (AMD EPYC)."]}